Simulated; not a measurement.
{"formula": "MnO2", "space_group": "P4_2/mnm", "property": "refractive index and optical absorption", "method": {"name": "r²SCAN+U by independent particles, moved to HSE06's gap, without excitons, local fields, phonons or spin–orbit coupling", "program": "dft", "known_error": "We have no test on magnets, and in our tests on 54 other crystals with direct gaps over 1.2 eV, it missed the refractive index measured below the gap by 3% on average."}, "notes": ["The onsets share the error of HSE06's gap. In our tests on 44 magnetic insulators of 3d metals, HSE06 missed the measured gap, mostly an edge of absorption, by 0.7 eV on average, and was usually too wide.", "The remaining notes are on the crystal's structure and ground state.", "In our tests on oxides, the gap in r²SCAN with a U missed measured ones by 0.5 eV on average, and was about as often too wide as too narrow.", "r²SCAN+U can choose the wrong magnetic order, or give one to a crystal that really has none."], "caution": "Some of these results are doubtful; see the notes after them.", "values": {"refractive_index_at_long_wavelengths": 2.82, "electronic_permittivity": 7.94, "refractive_index_at_589_nm": 3.19, "refractive_index_at_589_nm_by_polarisation": {"across c": 3.19, "along c": 3.17}, "birefringence_at_long_wavelengths": 0.129, "birefringence_at_589_nm": 0.019, "abbe_number": null, "onset_of_direct_absorption_at_1_per_μm_eV": 2.31, "onset_above_band_gap_eV": 0.55, "onset_of_direct_absorption_at_10_per_μm_eV": 2.47, "direct_absorption_at_589_nm_per_μm": 0.23, "efficiency_of_an_ideal_solar_cell_0.5_μm_thick_by_direct_absorption_percent": 13.7}, "measured": ["Measured: refractive index 2.4 (pyrolusite, at 589 nm)."], "structure": {"cell": {"a": 4.387, "c": 2.879}, "sites": [["Mn", "2a", 0, 0, 0], ["O", "4f", 0.3052, 0.3052, 0]], "relaxed_in": "r²SCAN+U (U = 1.7 eV on Mn)", "starting_structure": "a measured one from the Crystallography Open Database"}, "ground_state": {"method": "r²SCAN+U", "program": "dft", "energy_above_hull_meV_per_atom": 0, "magnetic_order": "antiferromagnetic"}, "notes_on_the_results": {"notes": ["Every transition is moved up by 1.04 eV, which makes the least direct gap 1.76 eV, as in HSE06. That is also its band gap.", "The transition across r²SCAN+U's least direct gap, at Γ, is forbidden or nearly so: its Kane energy 2|p|²/m is under 0.01 eV. The first transition at that point whose mean Kane energy is 1 eV or more lies 0.64 eV higher.", "Direct absorption that is under 1 per μm, but can still matter in a thick piece, begins at the least direct gap of 1.76 eV.", "Some polarisation reaches 1 per μm at 2.25 eV, and at 2.75 eV all of them do, a spread of 0.49 eV. By axis, it is first reached at 2.25 eV across c and 2.75 eV along c.", "Up to 9 eV, the mean ε₂, smoothed, has peaks of 3.6 at 2.6 eV, 15 at 4.2 eV, 9.9 at 5.1 eV and 9.7 at 6.6 eV.", "Light of 589 nm lies above the direct gap, so the index there is the real part of a complex one, which we haven't tested and which can change fast with the wavelength. The mean index rises by 0.3514 from 656 to 486 nm, for an Abbe number of 6.2, which doesn't count, since the crystal absorbs at or near those wavelengths.", "Sunlight (AM1.5G) offers 20.8 mA/cm² above the band gap of 1.76 eV, of which a film 500 nm thick on a mirror, with no reflection at its front, absorbs 10.4. With only the radiative loss of a perfect absorber with that gap, a film's efficiency would be 13.7%. That is as uncertain as the absorption near the edge.", "The shift exceeds the gap that it corrects, so the strength of the absorption near the edge is uncertain. Where that absorption is strong, the index is uncertain too, even at long wavelengths. In a magnet one shift for all transitions is crude, and those within an ion's own shell, which colour many such crystals, are missing."]}, "run_times": {"this_property": ["HSE06 single point with band energies (6 atoms, 175 k-points, bands at 4 k-points, spin-polarised): 2.1 min on 16 vCPUs (Intel Xeon).", "r²SCAN+U single point with independent-particle optics, 2 runs (6 atoms, 1,024 k-points, spin-polarised): 19 s (1 k-point for the optics, 18 empty bands) and 8.4 min (25 empty bands) on 4 vCPUs.", "Together these used 69 vCPU-minutes."]}}